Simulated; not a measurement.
{"formula": "Ac2H2TeS", "space_group": "P-3m1", "property": "refractive index and optical absorption", "method": {"name": "r²SCAN by independent particles, moved to HSE06's gap, without excitons, local fields, phonons or spin–orbit coupling", "program": "dft", "known_error": "In our tests on 54 crystals with direct gaps over 1.2 eV, it missed the refractive index measured below the gap by 3% on average, while Abbe numbers were about a quarter too high, and absorption near the edge was often only half the measured."}, "notes": ["If p, d or f levels of Te form a band edge, spin–orbit coupling mixes them, which can shrink the spread between polarisations.", "The onsets share the error of HSE06's gap. In our tests on 150 semiconductors to which it gave 1 to 4 eV, HSE06 missed the measured gap by 0.3 eV on average, and was up to about 1 eV too narrow in ionic ones.", "The remaining notes are on the crystal's structure and ground state.", "The gap in r²SCAN is typically 20 to 30% too narrow, by our tests.", "With spin–orbit coupling a gap in r²SCAN is usually too narrow, so it needn't be nearer the real one than the gap without."], "caution": "Some of these results are doubtful; see the notes after them.", "values": {"refractive_index_at_long_wavelengths": 2.56, "electronic_permittivity": 6.54, "refractive_index_at_589_nm": 2.72, "refractive_index_at_589_nm_by_polarisation": {"across c": 2.72, "along c": 2.74}, "birefringence_at_long_wavelengths": 0.022, "birefringence_at_589_nm": 0.027, "abbe_number": 12, "onset_of_direct_absorption_at_1_per_μm_eV": 2.85, "onset_above_band_gap_eV": 0.05, "onset_of_direct_absorption_at_10_per_μm_eV": 3.79, "direct_absorption_at_589_nm_per_μm": 0, "efficiency_of_an_ideal_solar_cell_0.5_μm_thick_by_direct_absorption_percent": 6.0}, "structure": {"cell": {"a": 4.331, "c": 8.443}, "sites": [["Ac", "2d", "1/3", "2/3", 0.2737], ["H", "2d", "1/3", "2/3", 0.726], ["Te", "1a", 0, 0, 0], ["S", "1b", 0, 0, 0.5]], "relaxed_in": "r²SCAN", "starting_structure": "a calculated one from the Alexandria database"}, "ground_state": {"method": "r²SCAN", "program": "dft", "energy_above_hull_meV_per_atom": 7, "magnetic_order": "none"}, "notes_on_the_results": {"notes": ["Every transition is moved up by 0.31 eV, which makes the least direct gap 2.80 eV, as in HSE06. That is also its band gap.", "The transition across r²SCAN's least direct gap, at Γ, is allowed: its Kane energy 2|p|²/m is 2.98 eV, as a mean over polarisations (4.5 across c and 0.00 along c). That is summed over the 2 transitions within about 0.03 eV of the lowest.", "Some polarisation reaches 1 per μm at 2.83 eV, and at 3.27 eV all of them do, a spread of 0.44 eV. By axis, it is first reached at 2.83 eV across c and 3.27 eV along c.", "Up to 10 eV, the mean ε₂, smoothed by 0.1 eV, has a peak of 13 at 6.2 eV.", "Sunlight (AM1.5G) offers 3.1 mA/cm² above the band gap of 2.80 eV, of which a film 500 nm thick on a mirror, with no reflection at its front, absorbs 2.6. With only the radiative loss of a perfect absorber with that gap, a film's efficiency would be 6.0%.", "Spin–orbit coupling, which is left out, narrows the least direct gap by 0.25 eV, and may move the onsets by as much. The Abbe number would be lower, with the edge so near to blue light."]}, "run_times": {"this_property": ["HSE06 single point with band energies (6 atoms, 81 k-points, bands at 4 k-points): 43 s on 16 vCPUs (Intel Xeon).", "r²SCAN single point with independent-particle optics, 2 runs (6 atoms, 196 k-points): 19 s (1 k-point for the optics, 35 empty bands) and 9.5 min (51 empty bands, k·p interpolation between the k-points) on 4 vCPUs (Intel Xeon).", "Together these used 51 vCPU-minutes."]}}